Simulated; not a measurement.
{"material": "β-Al₁.₂₅In₀.₂₅Ga₀.₅O₃/β-In₀.₂₅Ga₁.₇₅O₃ on β-Ga₂O₃(001)", "family": "junctions of β-Ga₂O₃'s alloys", "design": {"substrate": "beta-Ga2O3", "face": "001", "first": "beta-Al1.25In0.25Ga0.5O3", "second": "beta-In0.25Ga1.75O3"}, "junction": "β-Al₁.₂₅In₀.₂₅Ga₀.₅O₃/β-In₀.₂₅Ga₁.₇₅O₃ on β-Ga₂O₃(001)", "structure": "β-gallia", "substrate": "β-Ga₂O₃", "face": "(001)", "method": {"program": "dft", "version": "0.2.0 for most permittivities and relaxations of superlattices", "settings": "PAW at 520 eV. Each layer is relaxed in r²SCAN as a strained bulk crystal. Its band edges are those of a dielectric-dependent hybrid, which is PBE0 with its share of exact exchange set once to the inverse of the layer's electronic permittivity in r²SCAN. r²SCAN adds the shifts from a finer k-mesh and from spin–orbit coupling. The potentials at the atoms of an r²SCAN superlattice line up the two layers, whose middles are held while the interfaces relax, and the barriers are the mean of its two interfaces'."}, "check_against_measurements": {"summary": "The barrier for electrons was compared with 10 measured junctions of β-(Al,Ga)₂O₃ on β-Ga₂O₃ (Bhuiyan et al., 2020, 2021 and 2023; Wakabayashi et al., 2018), each a valence offset from photoemission plus measured gaps, with up to 52% Al, which was rounded to eighths. Its mean error was 0.07 eV in a value and 0.12 eV in a change between two junctions, but nine of the ten come from one laboratory and are uncertain by 0.15 to 0.2 eV, and four are on (100), which isn't offered here since its calculated value depends by up to 0.2 eV on where the alloy's cell is cut. The barrier for holes, on which the type of alignment rests, failed its check, and the face's effect, alloys with In or more Al, other substrates and the gaps are unchecked.", "properties": {"barrier for electrons": {"bar": "met", "least_change_taken_as_resolved": "0.2 eV"}}, "failed": {"barrier for holes": "an error in a change of 0.133 eV, against a bar of 0.06 and 0.125 for predicting no change"}}, "warnings": "An alloy is one small ordered cell, the interfaces are undoped, and the atoms don't vibrate. Whether a layer could be grown, or would relax its strain, separate or take another structure, is untested.", "definitions": "The barrier for electrons is the second layer's conduction edge less the first's, and that for holes is the first's valence edge less the second's. Of the four methods, the last is the result, and the only one that the check against measurements speaks of. The substrate only sets the lattice in the plane. Strain is positive under tension, against a lattice that in an alloy is interpolated linearly between calculated ones.", "barriers_from_the_first_layer_into_the_second_eV": {"r²SCAN": {"electrons": -0.76, "holes": 0.083}, "HSE06": {"electrons": -0.691, "holes": 0.049}, "dielectric-dependent hybrid": {"electrons": -0.834, "holes": -0.226}, "that hybrid with spin–orbit coupling": {"electrons": -0.834, "holes": -0.227}}, "calculated_alignment": "straddling (type I)", "layers": [{"material": "β-Al₁.₂₅In₀.₂₅Ga₀.₅O₃", "is_an_ordered_model_of_an_alloy": true, "strains_along_the_cell_vectors_in_the_plane_percent": [0.8, 1.13], "principal_strains_in_the_plane_percent": [0.8, 1.13], "strain_along_the_growth_percent": -0.26, "mean_bonds_A": {"In–O": 2.134, "Al–O": 1.962, "Al–O in tetrahedra": 1.788, "Ga–O in tetrahedra": 1.844}, "electronic_permittivity_r2scan": 3.31, "share_of_exact_exchange": 0.302, "orbitals_of_the_edges_r2scan": {"valence": {"O 2p": 0.978, "Al 3p": 0.013}, "conduction": {"O 2s": 0.276, "O 2p": 0.113, "In 5s": 0.172, "In 5p": 0.006, "Al 3s": 0.158, "Al 3p": 0.015, "Ga 4s": 0.255}}, "gap_eV": {"r²SCAN": 3.562, "HSE06": 4.656, "dielectric-dependent hybrid": 5.923, "that hybrid with spin–orbit coupling": 5.923}, "structure_before_relaxing_A": {"symbols": ["O", "O", "O", "O", "O", "O", "O", "O", "O", "O", "O", "O", "In", "Al", "Al", "Al", "Al", "Ga", "Al", "Ga"], "cell": [[12.254, 0.0, 0.0], [0.0, 3.039, 0.0], [-1.330361, 0.0, 5.552878]], "positions": [[1.87557, 0.0, 0.610817], [8.00257, 1.5195, 0.610817], [5.736081, 0.0, 1.42709], [11.863081, 1.5195, 1.42709], [9.55269, 0.0, 2.426608], [3.42569, 1.5195, 2.426608], [1.370949, 0.0, 3.12627], [7.497949, 1.5195, 3.12627], [5.187558, 0.0, 4.125788], [-0.939442, 1.5195, 4.125788], [9.048069, 0.0, 4.942061], [2.921069, 1.5195, 4.942061], [7.669907, 0.0, 1.743604], [1.542907, 1.5195, 1.743604], [3.253733, 0.0, 3.809274], [9.380733, 1.5195, 3.809274], [10.878416, 0.0, 1.13834], [4.751416, 1.5195, 1.13834], [0.045223, 0.0, 4.414538], [6.172223, 1.5195, 4.414538]]}, "structure_after_relaxing_A": {"symbols": ["O", "O", "O", "O", "O", "O", "O", "O", "O", "O", "O", "O", "In", "Al", "Al", "Al", "Al", "Ga", "Al", "Ga"], "cell": [[12.254, 0.0, 0.0], [0.0, 3.039, 0.0], [-1.34444, 0.0, 5.570399]], "positions": [[1.771008, -0.0, 0.628531], [8.062041, 1.5195, 0.434222], [5.576227, -0.0, 1.355261], [11.888185, 1.5195, 1.47193], [9.754545, 0.0, 2.533403], [3.273095, 1.5195, 2.394909], [1.315304, 0.0, 3.160436], [7.612996, 1.5195, 3.314046], [5.032021, -0.0, 4.028404], [-0.846893, 1.5195, 4.206352], [9.286461, 0.0, 5.048978], [2.86905, 1.5195, 4.842775], [7.683323, 0.0, 1.777602], [1.46433, 1.5195, 1.759263], [3.148393, -0.0, 3.738991], [9.542358, 1.5195, 3.937216], [10.997021, 0.0, 1.215784], [4.582564, 1.5195, 1.060501], [0.041254, 0.0, 4.460931], [6.042311, 1.5195, 4.334452]]}}, {"material": "β-In₀.₂₅Ga₁.₇₅O₃", "is_an_ordered_model_of_an_alloy": true, "strains_along_the_cell_vectors_in_the_plane_percent": [-1.46, -1.52], "principal_strains_in_the_plane_percent": [-1.52, -1.46], "strain_along_the_growth_percent": 1.17, "mean_bonds_A": {"In–O": 2.132, "Ga–O": 1.998, "Ga–O in tetrahedra": 1.841}, "electronic_permittivity_r2scan": 3.8, "share_of_exact_exchange": 0.263, "orbitals_of_the_edges_r2scan": {"valence": {"O 2p": 0.981, "Ga 4p": 0.006, "Ga 3d": 0.006}, "conduction": {"O 2s": 0.312, "O 2p": 0.015, "In 5s": 0.109, "Ga 4s": 0.548, "Ga 4p": 0.015}}, "gap_eV": {"r²SCAN": 2.886, "HSE06": 4.015, "dielectric-dependent hybrid": 4.862, "that hybrid with spin–orbit coupling": 4.863}, "structure_before_relaxing_A": {"symbols": ["O", "O", "O", "O", "O", "O", "O", "O", "O", "O", "O", "O", "In", "Ga", "Ga", "Ga", "Ga", "Ga", "Ga", "Ga"], "cell": [[12.254, 0.0, 0.0], [0.0, 3.039, 0.0], [-1.362959, 0.0, 5.754953]], "positions": [[1.871985, 0.0, 0.633045], [7.998985, 1.5195, 0.633045], [5.727704, 0.0, 1.479023], [11.854704, 1.5195, 1.479023], [9.538445, 0.0, 2.514914], [3.411445, 1.5195, 2.514914], [1.352596, 0.0, 3.240038], [7.479596, 1.5195, 3.240038], [5.163338, 0.0, 4.27593], [-0.963662, 1.5195, 4.27593], [9.019057, 0.0, 5.121908], [2.892057, 1.5195, 5.121908], [7.659671, 0.0, 1.807055], [1.532671, 1.5195, 1.807055], [3.23137, 0.0, 3.947898], [9.35837, 1.5195, 3.947898], [10.871733, 0.0, 1.179765], [4.744733, 1.5195, 1.179765], [0.019308, 0.0, 4.575187], [6.146308, 1.5195, 4.575187]]}, "structure_after_relaxing_A": {"symbols": ["O", "O", "O", "O", "O", "O", "O", "O", "O", "O", "O", "O", "In", "Ga", "Ga", "Ga", "Ga", "Ga", "Ga", "Ga"], "cell": [[12.254, 0.0, 0.0], [0.0, 3.039, 0.0], [-1.348804, 0.0, 5.770142]], "positions": [[1.914232, -0.0, 0.655582], [8.081377, 1.5195, 0.494551], [5.555045, -0.0, 1.369079], [11.887179, 1.5195, 1.488186], [9.664921, 0.0, 2.616802], [3.373183, 1.5195, 2.511165], [1.341312, -0.0, 3.234414], [7.525289, 1.5195, 3.375339], [5.130381, -0.0, 4.235739], [-0.883006, 1.5195, 4.35643], [9.134903, -0.0, 5.192233], [2.839735, 1.5195, 5.059643], [7.617232, -0.0, 1.838399], [1.504669, 1.5195, 1.83345], [3.221014, 0.0, 3.899001], [9.467728, 1.5195, 4.037418], [10.899657, -0.0, 1.215373], [4.568241, 1.5195, 1.082777], [0.099043, -0.0, 4.63752], [6.109826, 1.5195, 4.568321]]}}], "superlattice": {"thicknesses_A": {"β-Al₁.₂₅In₀.₂₅Ga₀.₅O₃": 13.9, "β-In₀.₂₅Ga₁.₇₅O₃": 14.4}, "atoms_held": [1, 4, 7, 10, 13, 16, 19, 21, 23, 25, 26, 28, 31, 34, 37, 39, 41, 44, 46, 48, 51, 53, 54, 56, 58, 60, 63, 66, 69, 72, 75, 78, 80, 82, 85, 88, 91, 93, 95, 98], "structure_before_relaxing_A": {"symbols": ["O", "O", "O", "O", "O", "O", "O", "O", "O", "O", "O", "O", "O", "O", "O", "O", "O", "O", "O", "O", "O", "O", "O", "O", "O", "O", "O", "O", "O", "O", "In", "In", "In", "Al", "Al", "Al", "Al", "Al", "Al", "Al", "Al", "Al", "Al", "Ga", "Ga", "Ga", "Al", "Al", "Ga", "Ga", "O", "O", "O", "O", "O", "O", "O", "O", "O", "O", "O", "O", "O", "O", "O", "O", "O", "O", "O", "O", "O", "O", "O", "O", "O", "O", "O", "O", "O", "O", "In", "In", "Ga", "Ga", "Ga", "Ga", "Ga", "Ga", "Ga", "Ga", "Ga", "Ga", "Ga", "Ga", "Ga", "Ga", "Ga", "Ga", "Ga", "Ga"], "cell": [[12.254, 0.0, 0.0], [0.0, 3.039, 0.0], [5.52089, 0.0, 28.351352]], "positions": [[1.771008, 0.0, 0.628531], [12.680568, 0.0, 6.19893], [11.336128, 0.0, 11.769329], [8.062041, 1.5195, 0.434222], [6.717601, 1.5195, 6.004621], [5.373161, 1.5195, 11.57502], [5.576227, 0.0, 1.355261], [4.231787, 0.0, 6.92566], [2.887347, 0.0, 12.496059], [11.888185, 1.5195, 1.47193], [10.543745, 1.5195, 7.042329], [9.199305, 1.5195, 12.612728], [9.754545, 0.0, 2.533403], [8.410105, 0.0, 8.103802], [7.065665, 0.0, 13.674201], [3.273095, 1.5195, 2.394909], [1.928655, 1.5195, 7.965308], [12.838215, 1.5195, 13.535707], [1.315304, 0.0, 3.160436], [12.224864, 0.0, 8.730835], [7.612996, 1.5195, 3.314046], [6.268556, 1.5195, 8.884445], [5.032021, 0.0, 4.028404], [3.687581, 0.0, 9.598803], [11.407107, 1.5195, 4.206352], [10.062667, 1.5195, 9.776751], [9.286461, 0.0, 5.048978], [7.942021, 0.0, 10.619377], [2.86905, 1.5195, 4.842775], [13.77861, 1.5195, 10.413174], [7.683323, 0.0, 1.777602], [6.338883, 0.0, 7.348001], [4.994443, 0.0, 12.9184], [1.46433, 1.5195, 1.759263], [12.37389, 1.5195, 7.329662], [11.02945, 1.5195, 12.900061], [3.148393, 0.0, 3.738991], [14.057953, 0.0, 9.30939], [9.542358, 1.5195, 3.937216], [8.197918, 1.5195, 9.507615], [10.997021, 0.0, 1.215784], [9.652581, 0.0, 6.786183], [8.308141, 0.0, 12.356582], [4.582564, 1.5195, 1.060501], [3.238124, 1.5195, 6.6309], [14.147684, 1.5195, 12.201299], [12.295254, 0.0, 4.460931], [10.950814, 0.0, 10.03133], [6.042311, 1.5195, 4.334452], [4.697871, 1.5195, 9.904851], [10.13273, 0.0, 17.46665], [8.783926, 0.0, 23.236792], [4.045875, 1.5195, 17.305619], [14.951071, 1.5195, 23.075761], [13.773543, 0.0, 18.180147], [12.424739, 0.0, 23.950289], [7.851677, 1.5195, 18.299254], [6.502873, 1.5195, 24.069396], [5.629419, 0.0, 19.42787], [16.534615, 0.0, 25.198012], [11.591681, 1.5195, 19.322233], [10.242877, 1.5195, 25.092375], [10.908614, 0.0, 14.27534], [9.55981, 0.0, 20.045482], [8.211006, 0.0, 25.815624], [4.838591, 1.5195, 14.416265], [15.743787, 1.5195, 20.186407], [14.394983, 1.5195, 25.956549], [14.697683, 0.0, 15.276665], [13.348879, 0.0, 21.046807], [12.000075, 0.0, 26.816949], [8.684296, 1.5195, 15.397356], [7.335492, 1.5195, 21.167498], [5.986688, 1.5195, 26.93764], [6.448205, 0.0, 16.233159], [5.099401, 0.0, 22.003301], [16.004597, 0.0, 27.773443], [12.407037, 1.5195, 16.100569], [11.058233, 1.5195, 21.870711], [9.709429, 1.5195, 27.640853], [15.83573, 0.0, 18.649467], [14.486926, 0.0, 24.419609], [9.723167, 1.5195, 18.644518], [8.374363, 1.5195, 24.41466], [12.788316, 0.0, 14.939927], [11.439512, 0.0, 20.710069], [10.090708, 0.0, 26.480211], [6.78103, 1.5195, 15.078344], [5.432226, 1.5195, 20.848486], [16.337422, 1.5195, 26.618628], [6.864155, 0.0, 18.026441], [5.515351, 0.0, 23.796583], [12.786739, 1.5195, 17.893845], [11.437935, 1.5195, 23.663987], [9.666345, 0.0, 15.678446], [8.317541, 0.0, 21.448588], [6.968737, 0.0, 27.21873], [3.423128, 1.5195, 15.609247], [14.328324, 1.5195, 21.379389], [12.97952, 1.5195, 27.149531]]}, "structure_after_relaxing_A": {"symbols": ["O", "O", "O", "O", "O", "O", "O", "O", "O", "O", "O", "O", "O", "O", "O", "O", "O", "O", "O", "O", "O", "O", "O", "O", "O", "O", "O", "O", "O", "O", "In", "In", "In", "Al", "Al", "Al", "Al", "Al", "Al", "Al", "Al", "Al", "Al", "Ga", "Ga", "Ga", "Al", "Al", "Ga", "Ga", "O", "O", "O", "O", "O", "O", "O", "O", "O", "O", "O", "O", "O", "O", "O", "O", "O", "O", "O", "O", "O", "O", "O", "O", "O", "O", "O", "O", "O", "O", "In", "In", "Ga", "Ga", "Ga", "Ga", "Ga", "Ga", "Ga", "Ga", "Ga", "Ga", "Ga", "Ga", "Ga", "Ga", "Ga", "Ga", "Ga", "Ga"], "cell": [[12.254, 0.0, 0.0], [0.0, 3.039, 0.0], [5.52089, 0.0, 28.351352]], "positions": [[1.80349, 0.0, 0.671947], [12.680568, 0.0, 6.19893], [11.342416, -0.0, 11.761021], [8.087195, 1.5195, 0.42899], [6.717601, 1.5195, 6.004621], [5.356729, 1.5195, 11.579547], [5.576678, -0.0, 1.333238], [4.231787, 0.0, 6.92566], [2.870493, 0.0, 12.508023], [11.890766, 1.5195, 1.444953], [10.543745, 1.5195, 7.042329], [9.195882, 1.5195, 12.624049], [9.757171, 0.0, 2.534233], [8.410105, 0.0, 8.103802], [7.040715, -0.0, 13.642514], [3.281285, 1.5195, 2.408613], [1.928655, 1.5195, 7.965308], [12.851119, 1.5195, 13.528279], [1.314574, 0.0, 3.16339], [12.224864, 0.0, 8.730835], [7.610372, 1.5195, 3.306244], [6.268556, 1.5195, 8.884445], [5.036148, -0.0, 4.024174], [3.687581, 0.0, 9.598803], [11.409452, 1.5195, 4.199719], [10.062667, 1.5195, 9.776751], [9.286461, 0.0, 5.048978], [7.945548, 0.0, 10.61795], [2.86905, 1.5195, 4.842775], [13.780993, 1.5195, 10.408971], [7.684618, -0.0, 1.767608], [6.338883, 0.0, 7.348001], [4.961368, -0.0, 12.921106], [1.464786, 1.5195, 1.778195], [12.37389, 1.5195, 7.329662], [11.032736, 1.5195, 12.896788], [3.155919, 0.0, 3.742117], [14.057953, 0.0, 9.30939], [9.541834, 1.5195, 3.934529], [8.197918, 1.5195, 9.507615], [10.988328, -0.0, 1.205767], [9.652581, 0.0, 6.786183], [8.310079, 0.0, 12.357299], [4.574719, 1.5195, 1.058234], [3.238124, 1.5195, 6.6309], [14.148857, 1.5195, 12.19683], [12.295254, 0.0, 4.460931], [10.950665, -0.0, 10.029405], [6.042311, 1.5195, 4.334452], [4.697051, 1.5195, 9.906791], [10.145987, 0.0, 17.475554], [8.783926, 0.0, 23.236792], [4.035894, 1.5195, 17.303516], [14.951071, 1.5195, 23.075761], [13.773543, 0.0, 18.180147], [12.429355, 0.0, 23.956345], [7.851677, 1.5195, 18.299254], [6.502873, 1.5195, 24.05719], [5.629419, 0.0, 19.42787], [16.536014, 0.0, 25.207687], [11.591681, 1.5195, 19.322233], [10.235546, 1.5195, 25.084444], [10.881819, -0.0, 14.251464], [9.55981, 0.0, 20.045482], [8.203818, -0.0, 25.808731], [4.856172, 1.5195, 14.446993], [15.743787, 1.5195, 20.186407], [14.407494, 1.5195, 25.96267], [14.671733, -0.0, 15.280714], [13.348879, 0.0, 21.046807], [11.976938, -0.0, 26.788993], [8.694495, 1.5195, 15.437173], [7.335492, 1.5195, 21.167498], [5.993633, 1.5195, 26.900682], [6.458849, 0.0, 16.233085], [5.099401, 0.0, 22.003301], [16.07145, 0.0, 27.836403], [12.384999, 1.5195, 16.097389], [11.058233, 1.5195, 21.870711], [9.683719, 1.5195, 27.628212], [15.83573, 0.0, 18.649467], [14.501377, 0.0, 24.4188], [9.723167, 1.5195, 18.644518], [8.367229, 1.5195, 24.405907], [12.754354, -0.0, 14.931546], [11.439512, 0.0, 20.710069], [10.070468, -0.0, 26.462364], [6.805651, 1.5195, 15.084886], [5.432226, 1.5195, 20.848486], [16.340391, 1.5195, 26.649177], [6.866147, 0.0, 18.026329], [5.515351, 0.0, 23.796583], [12.784059, 1.5195, 17.891439], [11.437935, 1.5195, 23.663987], [9.680977, 0.0, 15.688964], [8.317541, 0.0, 21.448588], [6.958753, -0.0, 27.211421], [3.409457, 1.5195, 15.608981], [14.328324, 1.5195, 21.379389], [12.954787, 1.5195, 27.101789]]}}, "run_times": ["r²SCAN relaxation of a strained layer in the DFT code (20 atoms): 57 s on 16 vCPUs (Intel Xeon).", "r²SCAN bands and permittivity of a strained layer in the DFT code (20 atoms): 68 s on 16 vCPUs (AMD EPYC).", "r²SCAN, HSE06, dielectric-dependent hybrid and spin–orbit levels of a strained layer in the DFT code (20 atoms): 156 s on 16 vCPUs (AMD EPYC).", "r²SCAN relaxation of a strained layer in the DFT code (20 atoms): 48 s on 16 vCPUs (AMD EPYC).", "r²SCAN bands and permittivity of a strained layer in the DFT code (20 atoms): 403 s on 16 vCPUs (AMD EPYC).", "r²SCAN, HSE06, dielectric-dependent hybrid and spin–orbit levels of a strained layer in the DFT code (20 atoms): 144 s on 16 vCPUs (Intel Xeon).", "r²SCAN relaxation of the superlattice (100 atoms): 72 s on 16 vCPUs (AMD EPYC)."]}